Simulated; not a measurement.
{"formula": "Rb2NaNbS4", "space_group": "P-1", "property": "electric field gradients and quadrupole couplings", "method": {"name": "r²SCAN+rVV10", "program": "dft", "known_error": "In our tests on 74 crystals, 83 quadrupole couplings of various elements lay typically 10% from the measured ones, and within 25% four times in five, though small ones can be far off."}, "notes": ["The gradients are for atoms at rest. Vzz is the tensor's principal value of largest size. A coupling is the size of eQVzz/h, for the isotope's tabulated quadrupole moment Q (Stone, IAEA, INDC(NDS)-0833, 2021). A site's number counts its element's sites in the structure's order.", "The remaining notes are on the crystal's structure and ground state.", "The gap in r²SCAN+rVV10 is typically 20 to 30% too narrow, by our tests."], "values": {"sites": {"Rb1": {"Vzz_1e21_V_per_m2": 2.34, "asymmetry": 0.7, "isotope": "87Rb", "quadrupole_coupling_size_MHz": 7.54, "highest_NQR_line_MHz": 4.06}, "Rb2": {"Vzz_1e21_V_per_m2": 2.8, "asymmetry": 0.74, "isotope": "87Rb", "quadrupole_coupling_size_MHz": 9.04, "highest_NQR_line_MHz": 4.92}, "Na": {"Vzz_1e21_V_per_m2": -0.4, "asymmetry": 0.71, "Vzz_axis": "at 62° to its shortest bond (to S)", "isotope": "23Na", "quadrupole_coupling_size_MHz": 1.02, "highest_NQR_line_MHz": 0.548}, "Nb": {"Vzz_1e21_V_per_m2": 2.44, "asymmetry": 0.65, "isotope": "93Nb", "quadrupole_coupling_size_MHz": 18.9, "highest_NQR_line_MHz": 3.03}, "S1": {"Vzz_1e21_V_per_m2": -0.42, "asymmetry": 0.69, "isotope": "33S", "quadrupole_coupling_size_MHz": 0.708, "highest_NQR_line_MHz": 0.381}, "S2": {"Vzz_1e21_V_per_m2": 1.0, "asymmetry": 0.29, "isotope": "33S", "quadrupole_coupling_size_MHz": 1.68, "highest_NQR_line_MHz": 0.851}, "S3": {"Vzz_1e21_V_per_m2": 0.96, "asymmetry": 0.33, "isotope": "33S", "quadrupole_coupling_size_MHz": 1.61, "highest_NQR_line_MHz": 0.819}, "S4": {"Vzz_1e21_V_per_m2": 0.61, "asymmetry": 0.67, "isotope": "33S", "quadrupole_coupling_size_MHz": 1.03, "highest_NQR_line_MHz": 0.552}}}, "structure": {"cell": {"a": 7.058, "b": 7.09, "c": 9.474, "alpha": 92.29, "beta": 93.86, "gamma": 95.78}, "sites": [["Rb", "2i", 0.2037, 0.1332, 0.1526], ["Rb", "2i", 0.2676, 0.7063, 0.5027], ["Na", "2i", 0.272, 0.6215, 0.9716], ["Nb", "2i", 0.2608, 0.2294, 0.7329], ["S", "2i", 0.0004, 0.3343, 0.8299], ["S", "2i", 0.2157, 0.1997, 0.4947], ["S", "2i", 0.3143, 0.9468, 0.8261], ["S", "2i", 0.4884, 0.5449, 0.2136]], "relaxed_in": "r²SCAN+rVV10", "starting_structure": "a guess, made by putting other elements into another crystal's structure, and relaxing or resizing it with learned potentials"}, "ground_state": {"method": "r²SCAN+rVV10", "program": "dft", "energy_above_hull_meV_per_atom": 0, "magnetic_order": "none"}, "run_times": {"this_property": ["r²SCAN+rVV10 single point with electric field gradients (16 atoms, 90 k-points): 15 s on 16 vCPUs (AMD EPYC)."]}}